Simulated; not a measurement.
{"formula": "BaSrMgAsP", "space_group": "Cmc2_1", "property": "surface energy and band edges", "of": {"face": "(0 1 0)", "termination": "Ba, with As at 0.61 Å beneath it as cut"}, "method": {"name": "r²SCAN+rVV10 on a slab, with HSE06 for the band edges that are marked so", "program": "dft", "known_error": "In our tests on ten faces, ionisation energies were on average 0.4 eV off in HSE06 and 0.8 in r²SCAN, and up to 1.1 and 1.7 too low (MgO), and seven faces' affinities 0.3 and 0.4 eV off on average, and up to 0.9 and 1.2; the surface energy is untested."}, "notes": ["The cut breaks 12.0 Ba–As (3.30 Å) bonds per nm², for the two new faces together.", "The slab is bare and stoichiometric. A learned potential (PET-OMat) chose its cut and starting positions, from which r²SCAN+rVV10 relaxed it, with its middle held. A reconstruction may have been missed.", "The remaining notes are on the crystal's structure and ground state.", "The gap in r²SCAN+rVV10 is typically 20 to 30% too narrow, by our tests."], "structure": {"cell": {"a": 4.484, "b": 17.455, "c": 7.426}, "sites": [["Ba", "4a", 0, 0.1996, 0], ["Sr", "4a", 0, 0.0311, 0.3045], ["Mg", "4a", 0, 0.409, 0.155], ["As", "4a", 0, 0.1649, 0.5683], ["P", "4a", 0, 0.4462, 0.5091]], "relaxed_in": "r²SCAN+rVV10", "starting_structure": "a calculated one from the Open Quantum Materials Database", "slab": {"atoms": 30, "thickness_A": 26.2, "surface_cell": {"a": 4.48, "b": 7.43, "gamma": 90.0}}}, "values": {"surface_energy_J_per_m2": 0.83, "ionisation_energy_eV": 3.07, "electron_affinity_eV": 1.81, "ionisation_energy_hse06_eV": 3.21, "electron_affinity_hse06_eV": 1.64, "gap_at_face_eV": 1.26, "tensile_surface_stress_averaged_over_directions_N_per_m": 0.0, "outer_atoms_move_out_from_slab_middle_A": {"Ba": -0.25}}, "ground_state": {"method": "r²SCAN+rVV10", "program": "dft", "energy_above_hull_meV_per_atom": 3, "magnetic_order": "none"}, "run_times": {"this_property": ["The learned potential PET-OMat, first guess at the structure, which DFT may not use (10 atoms): 9 s on 4 vCPUs (AMD EPYC).", "The learned potential PET-OMat, screening and relaxations of candidate slabs, 4 runs (at most 128 atoms): from 28 s (1 face) to 2.9 min (13 faces) on 16 vCPUs (Intel Xeon), summing to 4.9 min.", "r²SCAN+rVV10 single point, 14 runs: from 10 s (20 atoms, 36 k-points) to 4.2 min (60 atoms, 42 k-points, cell with vacuum) on 16 vCPUs, summing to 16 min.", "r²SCAN+rVV10 single point, 6 runs: from 10 s (10 atoms, 60 k-points) to 28 s (10 atoms, 120 k-points) on 4 vCPUs, summing to 1.8 min.", "r²SCAN+rVV10 relaxation in a fixed cell, 4 runs (cell with vacuum): from 11 s (20 atoms, 12 k-points, 4 steps) to 69 s (80 atoms, 6 k-points, 5 steps) on 16 vCPUs (AMD EPYC), summing to 2.5 min.", "r²SCAN+rVV10 single point with band energies, 2 runs (cell with vacuum): 41 s (30 atoms, 15 k-points, bands at 26 k-points) and 2.8 min (80 atoms, 8 k-points, bands at 14 k-points) on 16 vCPUs (AMD EPYC).", "r²SCAN+rVV10 single point with band energies, 2 runs (10 atoms, bands at 1 k-point): 8 s (48 k-points) and 8 s (36 k-points) on 4 vCPUs (AMD EPYC).", "HSE06 single point with band energies (10 atoms, 48 k-points, bands at 2 k-points): 23 s on 16 vCPUs (AMD EPYC).", "HSE06 single point, 2 runs (cell with vacuum): 29 s (20 atoms, 6 k-points) and 2.0 min (50 atoms, 3 k-points) on 16 vCPUs (AMD EPYC).", "Together these used 8.0 vCPU-hours.", "These runs were for 5 cuts of its faces together."]}}